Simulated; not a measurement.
{"formula": "Ba4SrBi3O12", "space_group": "Im-3m", "property": "Bader charges", "method": {"name": "r²SCAN, with Bader's analysis of the density", "program": "our DFT code", "known_error": "In our tests on over 100 crystals, our DFT code's and VASP's mean charges of an element differed by 0.01 e in the median, and by about 0.3 e at most, in perchlorates, where our DFT code's match a calculation with all the electrons."}, "notes": ["A Bader charge is not an oxidation state: in a salt it's usually smaller, and in an alloy it also counts how the atoms share the space.", "Our own script averages the atoms' charges, and gives any maximum of the density on a bond between two like atoms of a non-metal or metalloid to those atoms.", "Electrons between the atoms, as in an electride, count as an atom's unless the density has a maximum there.", "The values leave out spin–orbit coupling."], "caution": "The crystal's structure or ground state is in some doubt; see the notes after the results.", "values": {"mean_charges_e": {"Ba": 1.61, "Sr": 1.58, "Bi": 2.45, "O": -1.28}, "mean_basin_volumes_Å3": {"Ba": 24.8, "Sr": 14.4, "Bi": 12.9, "O": 15.0}}, "structure": {"cell": {"a": 8.73}, "sites": [["Ba", "8c", 0.25, 0.25, 0.25], ["Sr", "2a", 0, 0, 0], ["Bi", "6b", 0, 0.5, 0.5], ["O", "12d", 0.25, 0, 0.5], ["O", "12e", 0.2664, 0, 0]], "relaxed_in": "r²SCAN", "starting_structure": "a calculated one from the Alexandria database"}, "ground_state": {"method": "r²SCAN", "program": "our DFT code", "energy_above_hull_meV_per_atom": 35, "magnetic_order": "none"}, "notes_on_the_results": {"notes": ["The remaining notes are on the crystal's structure and ground state.", "The crystal lies 35 meV per atom above another structure of this formula, one built by analogy with a form of Ba₄PbBi₃O₁₂, in space group C2/m.", "The ground state's Fermi level lies about 1.1 eV above a gap of about 1.0 eV, with 1 electron between them for every 20 atoms.", "By the formula's charges, its Bi has a partly filled s shell, so in the real crystal those ions may split into two valences and open a gap. In our tests BaBiO₃, SrBiO₃ and BiO₂ were metals with one Bi site, but had gaps in lower forms with two."]}, "run_times": {"this_property": ["Our DFT code, r²SCAN single point with Bader charges (20 atoms, 7×7×7 k-mesh): 22 s on 4 vCPUs (AMD EPYC)."]}}